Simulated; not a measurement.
{"formula": "Pr2ScRhO6", "space_group": "P2_1/c", "property": "effective masses", "method": {"name": "r²SCAN without spin–orbit coupling or phonons, as the bare bands' conductivity masses, averaged over each edge's carriers at 300 K", "program": "Our DFT code and BoltzTraP2 26.3.1"}, "notes": ["A carrier's mass is the harmonic mean over directions.", "The distance to the next band is the least at one k-point, among the states within 0.1 eV of the edge.", "Real 4f levels, which are left out, can lie within the gap, and then take the place of a band edge.", "Coordinates of k are in the reciprocal axes of the conventional cell.", "The remaining notes are on the crystal's structure and ground state.", "Pr is calculated as trivalent, with its 4f electrons held in the core, so their moment and levels are left out. Its PAW file is pslibrary's, regenerated with an added f projector that was set by agreement with VASP.", "Pr's filled 4f level can really lie above the anions' bands, and narrow the gap greatly.", "The gap in r²SCAN is usually too narrow, unless a real 4f level lies inside it."], "caution": "Some of these results are doubtful; see the notes after them.", "values": {"electron_mass_mₑ": 1.1, "electron_masses_by_direction_mₑ": {"at 3° from the normal to the ab plane": 0.75, "at 3° from a": 1.5, "along b": 1.6}, "electron_density_of_states_mass_mₑ": 2.0, "effective_density_of_conduction_states_at_300_K_per_cm3": 7.3e+19, "conduction_bottom_at": "Γ", "distance_to_the_next_conduction_band_eV": 0.0, "hole_mass_mₑ": 3.9, "hole_masses_by_direction_mₑ": {"along b": 3.6, "at 16° from the normal to the ab plane": 3.8, "at 16° from a": 4.3}, "hole_density_of_states_mass_mₑ": 7.5, "effective_density_of_valence_states_at_300_K_per_cm3": 5.1e+20, "valence_top_at": "zone-boundary point k = (0.5, 0.5, −0.5)", "distance_to_the_next_valence_band_eV": 0.0}, "structure": {"cell": {"a": 5.547, "b": 5.757, "c": 9.641, "beta": 124.56}, "sites": [["Pr", "4e", 0.2656, 0.0569, 0.7505], ["Sc", "2a", 0, 0, 0], ["Rh", "2d", 0.5, 0, 0.5], ["O", "4e", 0.1574, 0.0285, 0.2521], ["O", "4e", 0.2534, 0.7041, 0.0498], ["O", "4e", 0.3498, 0.2053, 0.0491]], "relaxed_in": "r²SCAN", "starting_structure": "a calculated one from the Alexandria database"}, "ground_state": {"method": "r²SCAN", "program": "our DFT code", "energy_above_hull_meV_per_atom": 0, "magnetic_order_without_4f_moments": "none"}, "notes_on_the_results": {"notes": ["Two bands meet at the valence top, to within 5 meV.", "The gap of these bands, 2.12 eV, is well under HSE06's, 3.61, but HSE06 can overstate the gaps of such compounds, so either may be the nearer."], "on_the_method": {"known_error": "We have no test on bands as narrow as its holes', whose masses depend strongly on the functional, and whose real carriers often hop as small polarons."}}, "run_times": {"this_property": ["Our DFT code, r²SCAN single point with band energies, 6 runs (20 atoms, 36 k-points): from 5 s (bands at 67 k-points) to 30 s (bands at 320 k-points) on 16 vCPUs, summing to 1.8 min.", "Our DFT code, r²SCAN single point with band energies (20 atoms, 36 k-points, bands at 1 k-point): 5 s on 4 vCPUs (AMD EPYC).", "BoltzTraP2, band interpolation and Boltzmann transport (20 atoms, 10 bands, 656 irreducible k-points): 36 s on 4 vCPUs (Intel Xeon).", "Together these used 31 vCPU-minutes."]}}